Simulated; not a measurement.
{"formula": "AgMg2InS4", "space_group": "Cm", "property": "elastic stiffness", "method": {"name": "r²SCAN, from the stresses under strains of about 1% with the atoms relaxed, at 0 K", "program": "dft", "known_error": "In our tests of r²SCAN on semiconductors and insulators without moments, the bulk modulus was typically 6% from the measured one (167 crystals), and the shear modulus 4%, mostly too high (57)."}, "notes": ["The constants are the independent ones, in Voigt's notation, with x along a and y in the plane of a and b.", "The first three moduli are a polycrystal's, as Hill's means of Reuss's and Voigt's bounds, and they give the sound speeds and the Debye temperature. The hydrostatic bulk modulus is a single crystal's, in the limit of zero pressure. The minimum conductivity is Cahill's estimate of what vibrations alone would carry in the same solid fully disordered, at high temperature, and isn't the crystal's.", "An elastically stable crystal can still have unstable vibrations.", "The remaining notes are on the crystal's structure and ground state.", "r²SCAN puts Cu's and Ag's filled d levels too high, so such a compound's gap is typically 0.6 to 1.1 eV too narrow, and can close."], "structure": {"cell": {"a": 14.794, "b": 4.067, "c": 7.064, "beta": 117.36}, "sites": [["Ag", "2a", 0, 0, 0], ["Mg", "2a", 0.2298, 0, 0.5718], ["Mg", "2a", 0.7373, 0, 0.086], ["In", "2a", 0.4774, 0, 0.513], ["S", "2a", 0.1899, 0, 0.1998], ["S", "2a", 0.4143, 0, 0.7735], ["S", "2a", 0.6698, 0, 0.6888], ["S", "2a", 0.9283, 0, 0.2777]], "relaxed_in": "r²SCAN", "starting_structure": "a calculated one, made by putting other elements into a structure from the Materials Project or the Crystallography Open Database and relaxing it with the learned potential PET-OMat"}, "values": {"bulk_modulus_GPa": 55.3, "shear_modulus_GPa": 17.2, "young_modulus_GPa": 46.9, "poisson_ratio": 0.36, "elastically_stable": true, "elastic_constants_GPa": {"C11": 78.7, "C12": 41.7, "C13": 41.6, "C22": 84.7, "C23": 45.8, "C33": 77.6, "C44": 16.1, "C55": 18.1, "C66": 15.4, "C15": 4.2, "C25": -1.0, "C35": 0.5, "C46": 0.0}, "density_g_per_cm3": 3.52, "hydrostatic_bulk_modulus_GPa": 55.2, "bulk_modulus_bounds_GPa": [55.2, 55.5], "shear_modulus_bounds_GPa": [17.1, 17.4], "universal_anisotropy_index": 0.08, "bulk_over_shear_modulus": 3.21, "young_moduli_along_x_y_z_GPa": [50.3, 52.1, 46.6], "linear_compressibilities_along_x_y_z_per_TPa": [6.79, 5.05, 6.27], "longitudinal_sound_speed_km_per_s": 4.72, "transverse_sound_speed_km_per_s": 2.21, "mean_sound_speed_km_per_s": 2.49, "debye_temperature_K": 259, "minimum_lattice_thermal_conductivity_W_per_m_K": 0.62}, "ground_state": {"method": "r²SCAN", "program": "dft", "energy_above_hull_meV_per_atom": 37, "magnetic_order": "none"}, "run_times": {"this_property": ["r²SCAN relaxation in a fixed cell for the elastic constants, 9 runs (8 atoms, 96 k-points): from 9 s (2 steps) to 22 s (7 steps) on 16 vCPUs (AMD EPYC), summing to 2.7 min."]}}